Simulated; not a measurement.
{"formula": "MgPt2Au", "space_group": "I4/mmm", "property": "relaxed structure and formation energy", "method": {"name": "r²SCAN", "program": "our DFT code", "known_error": "On alloys and other crystals with few anions or none in our tests, it missed measured formation enthalpies by 0.05 eV per atom and volumes by 1.5% on average. Its competing phases and elements may have used any of our builds. Put on one zero, their energies agreed within 0.13 meV per atom in nine of ten, but about one magnetic run in fifty ended in another state."}, "notes": ["A learned potential took the relaxation's first steps, and DFT finished it. No distortion of lower symmetry was looked for, except any that an order of spins or orbitals brings, so the crystal may be unstable against one.", "The values with spin–orbit coupling rest on a further run, with no atom moved. All the others leave it out. In our tests on six compounds, our DFT code and VASP differed by 0.01 eV per atom on average in the coupling's effect on the formation energy.", "The hull is built from a list of measured and predicted phases of these elements, in the same method. Most of those were relaxed by a learned potential and then loosely by DFT, which in a few left the potential's cell as it was.", "In our tests the cohesive energies of 22 transition metals missed by 0.4 eV per atom on average, and a compound carries its elements' errors in proportion.", "The states at the Fermi level are averaged over about 0.1 eV.", "The formation energy is relative to hcp Mg, fcc Pt and fcc Au."], "structure": {"cell": {"a": 3.993, "c": 8.006}, "sites": [["Mg", "2a", 0, 0, 0], ["Pt", "4d", 0, 0.5, 0.25], ["Au", "2b", 0, 0, 0.5]], "relaxed_in": "r²SCAN", "before_relaxation": {"source": "a calculated one from the Alexandria database", "space_group": "I4/mmm", "cell": {"a": 4.02, "c": 8.111}, "sites": [["Mg", "2a", 0, 0, 0], ["Pt", "4d", 0, 0.5, 0.25], ["Au", "2b", 0, 0, 0.5]]}}, "values": {"formation_energy_eV_per_atom": -0.499, "energy_above_hull_meV_per_atom": 77, "cohesive_energy_eV_per_atom": 4.62, "band_gap_eV": 0.0, "states_at_fermi_level_per_eV_per_atom": 0.39, "unenhanced_sommerfeld_coefficient_mJ_per_K2_per_mol_of_atoms": 0.92, "density_g_per_cm3": 15.9, "volume_Å3_per_atom": 15.96, "magnetic_order": "none", "formation_energy_with_spin_orbit_eV_per_atom": -0.482, "band_gap_with_spin_orbit_eV": 0.0, "states_at_fermi_level_with_spin_orbit_per_eV_per_atom": 0.42, "dimensions_of_bonding": 3, "is_polar": false, "nearest_neighbours_Å": {"Mg–Au": 2.82, "Pt–Pt": 2.82}, "neighbours": {"Mg": "4 Au at 2.82 Å and 8 Pt at 2.83 Å [cuboctahedron]", "Pt": "4 Pt at 2.82 Å, 4 Mg at 2.83 Å and 4 Au at 2.83 Å [cuboctahedron]", "Au": "4 Mg at 2.82 Å and 8 Pt at 2.83 Å [cuboctahedron]"}, "shortest_distances_of_other_pairs_Å": {"Mg–Mg": 3.99, "Au–Au": 3.99}, "lowest_mixture_of_other_formulas": [{"formula": "Mg3Pt4Au5", "space_group": "P2/m", "share_of_atoms": 0.6, "formation_energy_eV_per_atom": -0.543, "structure_is_from": "our own calculations"}, {"formula": "MgPt3", "space_group": "Pm-3m", "share_of_atoms": 0.4, "formation_energy_eV_per_atom": -0.625, "structure_is_from": "the Materials Project"}], "energy_above_that_mixture_meV_per_atom": 77}, "notes_on_the_results": {"notes": ["Another structure of this formula, one built by analogy with a form of MgPd₂Au, in space group Fm-3m, lies 99 meV per atom above the crystal.", "No lower state came from starting with parallel spins."]}, "run_times": {"relaxation_and_ground_state": ["The learned potential PET-MAD, first guess at the structure, which DFT may not use (4 atoms): 13 s on 4 vCPUs (Intel Xeon).", "Our DFT code, r²SCAN single point, 4 runs (4 atoms): from 6 s (600 k-points, light settings) to 12 s (600 k-points, spin-polarised, light settings) on 4 vCPUs (Intel Xeon), summing to 37 s.", "Our DFT code, r²SCAN relaxation (4 atoms, 600 k-points, 5 steps): 11 s on 4 vCPUs (Intel Xeon).", "Our DFT code, r²SCAN relaxation (4 atoms, 3,456 k-points, 6 steps): 13 s on 16 vCPUs (Intel Xeon).", "Our DFT code, r²SCAN single point with band energies (4 atoms, 800 k-points, bands at 278 k-points): 11 s on 4 vCPUs (Intel Xeon).", "Our DFT code, r²SCAN single point with density of states (4 atoms, 2,000 k-points): 19 s on 4 vCPUs (Intel Xeon).", "Our DFT code, r²SCAN+SOC single point with density of states (4 atoms, 2,000 k-points): 10 s on 16 vCPUs (Intel Xeon).", "Together these used 12 vCPU-minutes."]}}